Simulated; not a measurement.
{"formula": "Na3Sr2YbSb2As", "space_group": "Amm2", "property": "band gap", "method": {"name": "HSE06, without phonons or spin–orbit coupling, but for the values that name the coupling", "program": "dft", "known_error": "In our tests on two compounds of divalent ytterbium, HSE06's gap without spin–orbit coupling was 0.3 and 0.85 eV narrower than the measured one."}, "notes": ["The change that spin–orbit coupling makes to the gap is from HSE06 made self-consistent with it.", "HSE06 puts ytterbium's filled 4f levels too high, so a gap that starts from them is too narrow, and far too narrow with the coupling.", "The remaining notes are on the crystal's structure and ground state.", "r²SCAN binds trivalent Yb too weakly, by about 0.6 eV for each Yb atom beyond its usual error, and divalent YbCl₂ by 0.4, in our tests against measurement.", "r²SCAN puts ytterbium's filled 4f states too high, so the real gap may be much wider than r²SCAN's."], "structure": {"cell": {"a": 4.687, "b": 13.68, "c": 8.057}, "sites": [["Na", "2a", 0, 0, 0], ["Na", "4d", 0, 0.1174, 0.3492], ["Sr", "4e", 0.5, 0.2026, 0.0257], ["Yb", "2b", 0.5, 0, 0.6246], ["Sb", "4d", 0, 0.16, 0.7268], ["As", "2b", 0.5, 0, 0.2449]], "relaxed_in": "r²SCAN+rVV10", "starting_structure": "a calculated one from the Open Quantum Materials Database"}, "values": {"band_gap_eV": 1.55, "gap_type": "direct", "valence_top_at": "Γ", "conduction_bottom_at": "Γ", "least_direct_gap_eV": 1.55, "band_gap_with_spin_orbit_eV": 1.26, "least_direct_gap_with_spin_orbit_eV": 1.26}, "ground_state": {"method": "r²SCAN+rVV10", "program": "dft", "energy_above_hull_meV_per_atom": 61, "band_gap_eV": 0.16, "band_gap_with_spin_orbit_eV": 0.0, "magnetic_order": "none"}, "notes_on_the_results": {"notes": ["The remaining notes are on the crystal's structure and ground state.", "Spin–orbit coupling takes the ground state's density of states at the Fermi level from 0.00 to 1.73 per eV per atom."]}, "run_times": {"this_property": ["HSE06 single point with band energies, 3 runs (9 atoms): from 50 s (16 k-points, bands at 2 k-points) to 2.9 min (60 k-points, bands at 5 k-points) on 16 vCPUs (Intel Xeon), summing to 5.2 min.", "HSE06+SOC single point with band energies (9 atoms, 36 k-points, bands at 1 k-point): 8.8 min on 16 vCPUs (Intel Xeon).", "Together these used 3.7 vCPU-hours."]}}